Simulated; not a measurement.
{"material": "amorphous Si₈₆B₇Zr₇ oxynitride with 74% N", "family": "silicate glasses and oxynitrides", "design": {"base": "Si", "second": "B", "second_percent": 7, "third": "Zr", "third_percent": 7, "fourth": null, "fourth_percent": 0, "nitrogen": 74}, "nominal_atomic_percent": {"B": 2.88, "N": 43.6, "O": 15.32, "Si": 35.33, "Zr": 2.88}, "method": "One cell of this glass, which learned potentials quenched from the melt and DFT then relaxed. One cell's values scatter about the glass's. Springs kept the hot anions from pairing. So fast a quench leaves more disorder than a real glass has, and the composition may really crystallise or unmix. VASP then calculated the cells in r²SCAN+rVV10 at one k-point, without spin. A cell counts as relaxed if no force is over 0.15 eV/Å. A learned potential proposes how the ions follow a strain or a field, and directions in which it slides are pinned. That can leave one cell's modulus a fifth too high. The moduli are Voigt's averages, an upper bound. Neighbours are counted within 1.32 times the cation's usual distance to its three nearest anions, and their means are over the cations. The mean bond length averages each kind of bond's median. The formation energy is from the elements' crystals and molecules, whose runs had their own cutoff and k-meshes, with no correction. The electrons' responses are plain r²SCAN's. The spectrum is of independent electrons on a finer mesh, with the empty bands raised by HSE06's shift. Tauc's line is fitted where α is 30,000 to 200,000 per cm, and no gap is given where it ends well below the cells' lowest transitions. The index is at 633 nm, from ε∞ in a finite field, with that spectrum's dispersion.", "check_against_measurements": {"summary": "Against measurements on dense films and bulk glasses of oxides and oxynitrides, this method's mean error, and its root-mean-square error in a change, were: density 1% low and 5% (45 cases); Young's modulus 18% low and 21% (29 cases); index 1% high and 3% (34 cases); dielectric constant κ 3% low and 37% (76 cases); Tauc gap 13% low and 23% (31 cases, and 1 with no value). Over amorphous materials of all sorts, they were 1% high and 2% for 50 bond lengths, and 1% high and 13% for 53 coordination numbers. No formation energy or thermal conductivity was compared.", "properties": {"density": {"bar": "met", "least_change_taken_as_resolved": "12%"}, "Young's modulus": {"bar": "missed, with an error in a change of 21% (23% among films), against a bar of 11% and 64% for predicting no change", "least_change_taken_as_resolved": "26%"}, "refractive index": {"bar": "missed, with an error in a change of 4.1% among films, against a bar of 3.5% and 19% for predicting no change", "least_change_taken_as_resolved": "7%"}, "dielectric constant κ": {"bar": "missed, with an error in a change of 37% (45% among films), against a bar of 15% and 90% for predicting no change", "least_change_taken_as_resolved": "45%"}, "Tauc gap": {"bar": "missed, with an error in a change of 23%, against a bar of 9% and 39% for predicting no change", "least_change_taken_as_resolved": "26%"}, "mean bond length": {"bar": "missed, with an error in a change of 2.7% among films, against a bar of 2% and 22% for predicting no change", "least_change_taken_as_resolved": "4%"}, "mean coordination number": {"bar": "missed, with an error in a change of 13% (15% among films), against a bar of 10% and 69% for predicting no change", "least_change_taken_as_resolved": "17%"}}}, "atoms_in_the_cell": {"B": 3, "N": 43, "O": 16, "Si": 35, "Zr": 3}, "density_g_per_cm3": 3.223, "youngs_modulus_gpa": 229.377, "mean_coordination": 4.098, "mean_bond_length_angstrom": 1.752, "formation_energy_ev_per_atom": -1.546, "bulk_modulus_gpa": 162.558, "shear_modulus_gpa": 90.676, "failures": [], "structure_from_the_learned_potential": {"cubic_cell_side_angstrom": 10.353, "positions_angstrom": {"B": [[1.261, 1.665, 8.124], [8.543, 2.39, 6.61], [6.083, 3.557, 4.217]], "N": [[5.318, 6.912, 5.512], [9.033, 8.783, 4.984], [3.357, 1.372, 5.146], [3.877, 5.642, 2.059], [0.933, 2.246, 2.316], [9.994, 6.244, 9.625], [3.309, 9.27, 3.78], [6.87, 9.494, 6.709], [2.875, 9.77, 0.984], [7.96, 6.313, 4.436], [1.371, 3.595, 4.933], [5.035, 5.289, 9.868], [1.19, 7.741, 7.88], [3.729, 6.409, 7.626], [0.546, 9.388, 2.847], [9.384, 4.056, 3.212], [5.97, 7.593, 8.159], [6.599, 4.314, 1.546], [4.712, 3.175, 3.638], [5.771, 1.773, 7.415], [8.153, 0.736, 9.03], [1.575, 9.302, 5.608], [0.954, 5.118, 7.341], [7.419, 7.689, 0.294], [0.018, 6.206, 4.755], [2.111, 4.321, 9.982], [8.918, 0.772, 3.259], [4.002, 4.012, 6.286], [6.216, 4.876, 7.536], [2.045, 2.587, 7.391], [0.748, 0.343, 8.133], [9.291, 6.242, 1.776], [4.444, 9.577, 6.402], [8.852, 6.454, 7.158], [0.517, 2.45, 9.193], [6.012, 0.769, 4.63], [7.165, 2.784, 3.494], [5.583, 10.324, 9.545], [0.029, 0.464, 0.592], [2.692, 5.945, 4.961], [8.618, 3.518, 7.24], [7.787, 5.105, 9.565], [8.47, 1.204, 5.864]], "O": [[8.068, 8.858, 2.479], [4.264, 0.977, 2.45], [5.859, 4.98, 3.81], [5.426, 9.189, 1.695], [9.425, 9.152, 7.375], [8.714, 2.481, 1.2], [3.328, 8.942, 8.82], [6.298, 2.776, 9.75], [3.201, 1.266, 9.573], [1.481, 4.89, 2.627], [1.871, 7.296, 2.902], [6.102, 7.203, 2.819], [6.448, 3.371, 5.535], [2.802, 6.707, 10.088], [0.746, 8.249, 0.401], [3.976, 3.496, 1.055]], "Si": [[6.422, 4.318, 10.219], [1.172, 5.209, 5.582], [9.249, 9.456, 3.388], [0.035, 6.452, 8.02], [9.032, 7.025, 5.514], [9.844, 0.97, 9.331], [4.61, 1.565, 3.911], [7.972, 3.491, 2.249], [8.523, 6.335, 0.202], [6.759, 8.234, 1.79], [9.235, 5.727, 3.417], [1.115, 9.579, 1.17], [2.748, 7.446, 8.593], [3.832, 10.146, 9.789], [0.688, 3.563, 3.332], [5.28, 6.068, 8.392], [5.718, 0.424, 6.306], [3.989, 5.78, 6.042], [4.955, 4.253, 2.333], [1.702, 8.673, 3.882], [6.32, 6.463, 4.203], [5.559, 8.247, 6.639], [7.944, 4.965, 7.805], [1.378, 3.839, 8.453], [9.807, 1.467, 1.908], [2.685, 5.906, 3.236], [2.724, 2.848, 5.836], [3.539, 5.153, 0.302], [7.632, 1.402, 4.249], [0.75, 9.253, 7.199], [5.543, 3.438, 6.843], [3.167, 10.004, 5.365], [6.495, 1.384, 8.994], [8.475, 9.835, 6.232], [4.0, 9.737, 2.27]], "Zr": [[0.86, 6.349, 0.873], [7.158, 9.025, 9.075], [2.26, 2.388, 0.582]]}}, "structure_relaxed_by_dft": {"cubic_cell_side_angstrom": 10.342, "positions_angstrom": {"B": [[1.274, 1.662, 8.115], [8.54, 2.388, 6.597], [6.071, 3.549, 4.209]], "N": [[5.317, 6.913, 5.502], [9.027, 8.78, 4.983], [3.352, 1.368, 5.144], [3.865, 5.642, 2.054], [0.937, 2.249, 2.319], [9.994, 6.212, 9.621], [3.306, 9.252, 3.777], [6.863, 9.484, 6.696], [2.878, 9.724, 0.979], [7.95, 6.326, 4.42], [1.38, 3.592, 4.934], [5.028, 5.275, 9.846], [1.187, 7.728, 7.862], [3.733, 6.415, 7.612], [0.541, 9.378, 2.838], [9.373, 4.053, 3.232], [5.973, 7.588, 8.156], [6.596, 4.332, 1.551], [4.694, 3.172, 3.629], [5.764, 1.776, 7.415], [8.141, 0.75, 9.023], [1.57, 9.293, 5.601], [0.956, 5.115, 7.335], [7.413, 7.675, 0.283], [0.015, 6.205, 4.764], [2.103, 4.32, 9.98], [8.894, 0.767, 3.244], [3.997, 4.01, 6.282], [6.214, 4.874, 7.52], [2.057, 2.591, 7.394], [0.739, 0.35, 8.121], [9.298, 6.224, 1.771], [4.44, 9.569, 6.396], [8.839, 6.441, 7.157], [0.53, 2.454, 9.196], [5.996, 0.77, 4.623], [7.145, 2.778, 3.474], [5.58, 10.31, 9.537], [0.037, 0.469, 0.591], [2.692, 5.944, 4.953], [8.632, 3.51, 7.236], [7.782, 5.087, 9.556], [8.453, 1.202, 5.849]], "O": [[8.063, 8.831, 2.482], [4.234, 0.974, 2.442], [5.832, 4.98, 3.813], [5.439, 9.202, 1.696], [9.411, 9.135, 7.379], [8.722, 2.496, 1.199], [3.311, 8.94, 8.803], [6.274, 2.765, 9.766], [3.189, 1.256, 9.573], [1.47, 4.89, 2.634], [1.858, 7.292, 2.887], [6.087, 7.181, 2.787], [6.446, 3.358, 5.525], [2.801, 6.698, 10.075], [0.731, 8.246, 0.362], [3.974, 3.503, 1.052]], "Si": [[6.417, 4.31, 10.215], [1.175, 5.208, 5.583], [9.239, 9.446, 3.383], [0.033, 6.442, 8.017], [9.015, 7.024, 5.516], [9.829, 0.985, 9.325], [4.591, 1.562, 3.901], [7.969, 3.499, 2.251], [8.521, 6.314, 0.207], [6.756, 8.221, 1.776], [9.233, 5.728, 3.416], [1.111, 9.558, 1.158], [2.744, 7.438, 8.574], [3.832, 10.125, 9.785], [0.684, 3.558, 3.342], [5.282, 6.063, 8.381], [5.708, 0.431, 6.303], [3.992, 5.774, 6.031], [4.948, 4.258, 2.337], [1.695, 8.668, 3.877], [6.31, 6.464, 4.187], [5.546, 8.24, 6.637], [7.942, 4.952, 7.798], [1.379, 3.841, 8.446], [9.802, 1.465, 1.909], [2.683, 5.906, 3.234], [2.724, 2.844, 5.836], [3.539, 5.135, 0.296], [7.611, 1.402, 4.236], [0.75, 9.245, 7.196], [5.539, 3.438, 6.834], [3.163, 9.99, 5.363], [6.483, 1.384, 8.991], [8.47, 9.827, 6.23], [3.997, 9.716, 2.268]], "Zr": [[0.884, 6.348, 0.866], [7.154, 9.012, 9.062], [2.258, 2.378, 0.59]]}}, "run_times": ["melt and quench on the learned potential PET-MAD-S 1.6 (with VASP's single points, to correct its pressure), 6 runs (100 to 102 atoms): 6,770 to 7,861 s each on 4 vCPUs (AMD EPYC).", "r²SCAN+rVV10 relaxation in VASP, 6 runs (100 to 102 atoms): 237 to 538 s each on 16 vCPUs (AMD EPYC).", "r²SCAN response to a field in VASP, 4 runs (100 to 102 atoms): 1,034 to 1,569 s each on 16 vCPUs (AMD EPYC).", "r²SCAN+rVV10 force constants in VASP, 4 runs (100 to 102 atoms): 300 to 538 s each on 16 vCPUs (AMD EPYC, Intel Xeon).", "r²SCAN+rVV10 elastic constants in VASP, 6 runs (100 to 102 atoms): 491 to 1,056 s each on 16 vCPUs (AMD EPYC, Intel Xeon).", "HSE06 levels in VASP, 4 runs (100 to 102 atoms): 127 to 248 s each on 16 vCPUs (AMD EPYC).", "r²SCAN optical spectrum in VASP, 4 runs (100 to 102 atoms): 533 to 943 s each on 16 vCPUs (AMD EPYC)."]}